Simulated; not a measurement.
{"formula": "YNiAl2", "space_group": "Cmcm", "property": "relaxed structure and ground state", "method": {"name": "PBE", "program": "dft", "in_general": "The crystal is relaxed with density functional theory in a plane-wave PAW code, using PBE, a GGA functional, with spin. DFT starts from a learned potential's guess (PET-MAD or PET-OMat) where that lies near the starting structure, and from the starting structure too where the guess goes far. A few collinear magnetic orders are tried wherever a moment survives, and the relaxation keeps the starting symmetry unless such an order lowers it. All this is at 0 K, for perfectly ordered crystals, without zero-point energy, spin–orbit coupling, a Hubbard U or long-range dispersion forces."}, "values": {"volume_Å3_per_atom": 17.92, "density_g_per_cm3": 4.67, "formation_energy_eV_per_atom": -0.655, "band_gap_eV": 0.0, "magnetic_order": "none"}, "structure": {"cell": {"a": 4.057, "b": 10.279, "c": 6.876}, "sites": [["Y", "4c", 0, 0.0605, 0.25], ["Ni", "4c", 0, 0.7842, 0.25], ["Al", "8f", 0, 0.3414, 0.0548]], "relaxed_in": "PBE", "starting_structure": "a calculated one from the Materials Project", "before_relaxation": {"space_group": "Cmcm", "cell": {"a": 4.018, "b": 10.292, "c": 6.85}, "sites": [["Y", "4c", 0, 0.0592, 0.25], ["Ni", "4c", 0, 0.7838, 0.25], ["Al", "8f", 0, 0.3381, 0.0557]]}}, "notes_on_the_results": {"notes": ["Relaxed YNiAl₂: space group Cmcm, 8 atoms in the primitive cell, 17.92 Å³ per atom, 4.67 g/cm³", "Neighbours: Y has 3 Ni (1 at 2.84 and 2 at 3.07 Å), 10 Al (4 at 3.09, 2 at 3.18 and 4 at 3.31 Å) and 2 Y at 3.66 Å. Ni has 6 Al (2 at 2.46 and 4 at 2.50 Å) and 3 Y (1 at 2.84 and 2 at 3.07 Å). Al has 3 Ni (1 at 2.46 and 2 at 2.50 Å), 3 Al (1 at 2.68 and 2 at 2.87 Å) and 5 Y (2 at 3.09, 1 at 3.18 and 2 at 3.31 Å).", "Formation energy: −0.655 eV per atom, from hcp Y (space group P6_3/mmc), ferromagnetic fcc Ni (space group Fm-3m) and fcc Al (space group Fm-3m).", "Magnetism: no moments. No lower state came from starting with parallel or opposed spins.", "Band gap (PBE): none, so it is a metal. The density of states at the Fermi level, averaged over about 0.1 eV, is 0.43 per eV per atom."]}, "run_times": {"this_calculation": ["PBE single point, 11 runs: from 5 s (8 atoms, 300 k-points, light settings) to 13 s (16 atoms, 120 k-points, spin-polarised, light settings) on 4 vCPUs (AMD EPYC), summing to 97 s.", "PBE single point, 2 runs (16 atoms, spin-polarised, light settings): 8 s (120 k-points) and 11 s (150 k-points) on 16 vCPUs (AMD EPYC).", "PBE relaxation (8 atoms, 300 k-points, 6 steps): 14 s on 4 vCPUs (AMD EPYC).", "PBE single point with band energies (8 atoms, 320 k-points, bands at 286 k-points): 11 s on 4 vCPUs (AMD EPYC).", "Together these used 13 vCPU-minutes."]}}